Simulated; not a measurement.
{"material": "amorphous SiO₂/largely crystalline HfO₂ with an oxide layer of 50% Y and 50% Zr", "family": "dipole layers between amorphous silica and largely crystalline hafnia", "design": {"dopant": "Y", "codopant": "Zr", "share": 50}, "added_cations_1e14_per_cm2": {"Y": 3.63, "Zr": 3.63}, "method": "Learned potentials made this structure. NEP89 quenched the two films, and PET-MAD relaxed them, and then, with every mass set to 25 u, melted the middle of the stack at 5000 K, held it at 3200 K for 4.5 ps, cooled it to 1400 K in 9 ps and then to 100 K, and relaxed it. r²SCAN at 500 eV (PAW, Γ point, dipole correction) then relaxed it for up to 12 steps, towards 0.12 eV/Å. Atoms tagged 0 stayed where the potentials put them, and those tagged 2 moved as one body. The undoped stacks' and crystalline oxides' values were calculated beforehand in the DFT code, with the same PAW files. A threshold shift is the vacuum step of a blank, which is the same stack with a layer of HfO₂, less this stack's.", "check_against_measurements": "This method missed its check: for six elements, differences between mean shifts were 0.32 V off, where 0.25 was allowed and predicting no change gives 0.44. That supports a large change's direction, and not its size. The other quantities are unchecked. Measured with Y alone, in other stacks: −0.14 V for 0.1 nm of its oxide, and −0.22 V for 0.7 nm (Zheng et al., IEEE Transactions on Electron Devices, 2022). No measured shift was compared for Zr.", "limits": "There is no silicon channel, gate metal or fixed charge, and the layer was put at the interface by hand. The potentials have no explicit long-range electrostatics. PET-MAD's energies favour large dipoles more than r²SCAN's do, so it probably exaggerates differences between layers. The slab's free faces can set its gap. The melt's height is fixed by an assumed volume for each oxide, which the added thickness mostly repeats.", "note": "This is one small glass. Its step scatters from glass to glass by 0.6 to 1.2 V, depending on the layer, so only the mean of many is a prediction. A state's shares are as the DFT code divides it among the atoms, and another division would give other shares.", "zero_of_the_shifts": "The blank only adds HfO₂ to HfO₂, which should shift nothing, yet its vacuum step lies 0.26 ± 0.05 V from that of the stack with no layer, for an unknown cause. So the zero of these shifts is unsure by about that much, and those from the blank were mostly more negative than the measured ones.", "threshold_shift_of_all_cells_V": {"mean": -0.286, "standard_error": 0.068, "cells": 128, "mean_from_the_stack_with_no_layer": -0.021}, "r2SCAN": {"vacuum_step_hafnia_less_silica_eV": -1.657, "slab_gap_eV": 4.204, "highest_filled_state_shares": {"O": 0.94, "Si": 0.0, "Hf": 0.01, "Y": 0.03, "Zr": 0.02}, "lowest_empty_state_shares": {"O": 0.41, "Si": 0.0, "Hf": 0.28, "Y": 0.03, "Zr": 0.27}, "threshold_shift_V": -0.342, "largest_force_left_eV_per_angstrom": 0.074, "dopants": {"Y": {"effective_coordination_number": 5.08, "oxygen_bond_angstrom": 2.238, "share_of_its_oxygens_on_Si": 0.06, "share_of_its_oxygens_on_Hf": 0.78}, "Zr": {"effective_coordination_number": 5.29, "oxygen_bond_angstrom": 2.083, "share_of_its_oxygens_on_Si": 0.33, "share_of_its_oxygens_on_Hf": 0.56}}, "Si_O_Si_bridges": 45, "oxygens_on_one_Si": 6, "O_O_bonds": 0}, "HSE06_on_that_structure": {"vacuum_step_hafnia_less_silica_eV": -1.754, "slab_gap_eV": 5.278}, "structure_from_the_learned_potentials": {"cell_angstrom": [10.5, 10.5, 29.0], "elements": "O O O O Si O O Si O O O Si O O Si O O Si O O O O O O O O O O Si O Si O Si O O Si O Si O O O O Si O Si O O Si O O Si Si Si O O Si O O O O O Si Si O Si Si O Si Si Si O O O O O O O O O O O Hf Hf O Hf Hf O O O O O O O O O O O O O Hf O Hf O Hf O O O Hf O O O O Hf O O O O O Hf O Hf O Hf Hf Hf Hf Hf Hf Hf Hf O O O Hf Hf O O Hf O O O Hf O Hf O Y O Y O Zr Y Zr O Y O O O O O O Zr O O Zr O O", "tags": "1011110101001111001100110100100110001000100101010101011100000001010010011121111122212121112221212222221212111222111122121121111121221222222211121111111111111111111111", "positions_angstrom": [[1.191, 2.17, 9.53], [8.316, 8.392, 5.346], [5.382, 4.305, 11.36], [7.235, 5.455, 17.786], [1.544, 2.613, 11.055], [8.772, 4.617, 12.548], [6.318, 6.711, 5.167], [4.367, 3.571, 10.31], [1.421, 1.264, 5.421], [6.787, 0.476, 10.299], [6.534, 1.057, 5.846], [5.37, 5.598, 5.859], [4.483, 9.645, 10.288], [4.233, 4.74, 9.191], [0.558, 0.072, 11.141], [0.334, 3.408, 11.748], [9.181, 1.003, 5.487], [1.27, 0.757, 8.718], [9.553, 0.429, 10.674], [8.212, 2.254, 11.781], [0.269, 9.429, 5.622], [5.67, 9.144, 5.654], [0.516, 9.461, 12.302], [3.471, 7.386, 9.201], [2.613, 5.385, 7.462], [7.065, 6.282, 10.712], [7.86, 4.992, 8.023], [8.038, 2.604, 7.204], [5.854, 5.852, 11.695], [3.978, 0.631, 5.622], [2.709, 4.539, 6.078], [9.436, 6.282, 9.861], [3.869, 8.131, 10.62], [3.137, 3.019, 6.375], [5.168, 0.045, 7.919], [8.206, 8.943, 8.246], [1.27, 10.045, 9.77], [0.126, 0.5, 6.004], [1.202, 4.577, 5.485], [2.591, 0.856, 7.791], [2.942, 3.391, 11.104], [9.595, 8.329, 7.667], [6.825, 8.054, 5.928], [4.788, 7.07, 11.43], [2.78, 1.459, 6.29], [4.754, 2.008, 9.815], [8.992, 4.563, 5.684], [8.395, 7.201, 10.71], [10.44, 6.802, 5.693], [8.068, 10.309, 12.701], [10.389, 5.257, 6.166], [1.801, 8.582, 12.998], [3.793, 6.082, 8.302], [2.808, 9.137, 14.096], [9.136, 3.715, 9.886], [8.056, 0.697, 11.342], [3.939, 5.173, 5.19], [8.042, 10.459, 7.68], [7.034, 8.044, 7.557], [0.086, 0.824, 7.617], [4.993, 6.322, 7.259], [9.786, 8.22, 6.052], [7.77, 4.099, 6.673], [8.178, 8.601, 9.838], [9.235, 4.966, 8.892], [5.291, 0.43, 9.56], [6.305, 4.276, 6.015], [5.329, 0.082, 6.296], [9.221, 3.502, 11.494], [7.97, 1.132, 6.568], [10.423, 5.112, 7.8], [2.564, 8.213, 11.612], [7.099, 3.507, 19.646], [5.584, 0.148, 15.238], [5.731, 7.018, 23.779], [10.31, 7.029, 20.181], [4.565, 3.386, 20.105], [9.85, 3.518, 20.061], [7.132, 0.009, 19.822], [1.818, 0.074, 20.016], [8.493, 1.766, 22.017], [1.773, 8.763, 23.405], [4.36, 0.014, 22.306], [7.131, 7.017, 19.993], [9.607, 3.516, 22.306], [6.141, 5.335, 19.753], [5.772, 5.261, 21.823], [7.429, 1.572, 17.764], [4.374, 6.838, 16.289], [4.723, 5.255, 18.279], [8.173, 7.012, 23.831], [2.921, 0.014, 23.83], [3.244, 5.265, 22.018], [4.696, 1.59, 18.114], [0.48, 7.016, 23.777], [2.191, 1.654, 18.097], [5.731, 3.514, 23.781], [0.523, 8.762, 21.82], [2.921, 3.514, 23.833], [1.773, 5.264, 23.405], [8.172, 0.013, 23.829], [7.025, 8.763, 23.406], [4.741, 8.877, 18.032], [1.773, 1.762, 23.405], [4.616, 10.481, 20.192], [0.521, 5.265, 21.819], [0.171, 0.03, 14.975], [0.598, 8.844, 19.728], [4.559, 7.056, 20.059], [3.244, 1.765, 22.017], [8.495, 8.763, 22.016], [8.493, 5.265, 22.015], [8.42, 7.142, 16.905], [2.157, 5.494, 18.494], [4.618, 3.592, 16.448], [7.589, 8.719, 17.984], [8.172, 3.516, 23.833], [5.771, 1.756, 21.823], [3.494, 6.996, 18.142], [0.521, 1.755, 21.821], [3.366, 3.442, 18.221], [9.761, 10.467, 20.134], [7.024, 1.762, 23.407], [6.08, 8.684, 19.656], [3.293, 10.402, 18.608], [0.607, 5.146, 19.756], [0.774, 1.784, 19.703], [5.685, 5.306, 16.416], [4.358, 3.515, 22.309], [5.985, 1.791, 19.692], [2.921, 7.014, 23.831], [5.772, 8.762, 21.823], [10.287, 9.129, 17.844], [9.61, 0.015, 22.304], [7.024, 5.264, 23.407], [3.244, 8.764, 22.016], [0.481, 3.516, 23.775], [4.359, 7.016, 22.306], [5.731, 0.015, 23.779], [0.48, 0.014, 23.777], [0.693, 7.832, 13.962], [8.597, 10.468, 18.413], [1.656, 7.067, 16.516], [9.61, 7.015, 22.304], [7.039, 3.951, 15.391], [4.402, 9.019, 15.586], [9.958, 5.469, 18.051], [0.838, 1.814, 16.225], [1.874, 3.459, 19.798], [7.979, 5.28, 14.218], [8.665, 3.523, 17.98], [0.927, 8.898, 15.944], [2.571, 9.92, 16.668], [5.974, 1.931, 16.135], [9.1, 8.522, 15.533], [9.995, 3.456, 16.149], [6.292, 5.859, 13.242], [1.517, 1.181, 11.848], [8.793, 7.595, 12.247], [2.045, 3.719, 16.553], [0.711, 5.219, 16.465], [9.51, 5.964, 15.472], [10.04, 1.544, 18.066], [9.318, 9.02, 13.615], [7.023, 6.752, 15.578], [2.354, 8.426, 18.967]]}, "structure_after_r2SCAN": {"cell_angstrom": [10.5, 10.5, 29.0], "elements": "O O O O Si O O Si O O O Si O O Si O O Si O O O O O O O O O O Si O Si O Si O O Si O Si O O O O Si O Si O O Si O O Si Si Si O O Si O O O O O Si Si O Si Si O Si Si Si O O O O O O O O O O O Hf Hf O Hf Hf O O O O O O O O O O O O O Hf O Hf O Hf O O O Hf O O O O Hf O O O O O Hf O Hf O Hf Hf Hf Hf Hf Hf Hf Hf O O O Hf Hf O O Hf O O O Hf O Hf O Y O Y O Zr Y Zr O Y O O O O O O Zr O O Zr O O", "tags": "1011110101001111001100110100100110001000100101010101011100000001010010011121111122212121112221212222221212111222111122121121111121221222222211121111111111111111111111", "positions_angstrom": [[1.186, 2.156, 9.54], [8.316, 8.392, 5.346], [5.311, 4.262, 11.334], [7.041, 5.148, 17.548], [1.492, 2.539, 11.085], [8.697, 4.652, 12.355], [6.318, 6.711, 5.167], [4.279, 3.538, 10.306], [1.421, 1.264, 5.421], [6.7, 0.479, 10.257], [6.534, 1.057, 5.846], [5.37, 5.598, 5.859], [4.381, 9.651, 10.278], [4.157, 4.741, 9.22], [0.442, 0.006, 11.076], [0.269, 3.306, 11.794], [9.181, 1.003, 5.487], [1.27, 0.757, 8.718], [9.461, 0.438, 10.611], [8.133, 2.254, 11.722], [0.269, 9.429, 5.622], [5.67, 9.144, 5.654], [0.332, 9.328, 12.149], [3.448, 7.42, 9.114], [2.613, 5.385, 7.462], [6.914, 6.265, 10.563], [7.86, 4.992, 8.023], [8.038, 2.604, 7.204], [5.745, 5.835, 11.599], [3.978, 0.631, 5.622], [2.709, 4.539, 6.078], [9.369, 6.264, 9.872], [3.769, 8.126, 10.554], [3.137, 3.019, 6.375], [5.168, 0.045, 7.919], [8.206, 8.943, 8.246], [1.203, 10.016, 9.723], [0.126, 0.5, 6.004], [1.202, 4.577, 5.485], [2.591, 0.856, 7.791], [2.882, 3.335, 11.157], [9.595, 8.329, 7.667], [6.825, 8.054, 5.928], [4.673, 7.061, 11.38], [2.78, 1.459, 6.29], [4.652, 1.989, 9.793], [8.992, 4.563, 5.684], [8.262, 7.161, 10.654], [10.44, 6.802, 5.693], [7.923, 10.305, 12.628], [10.389, 5.257, 6.166], [1.58, 8.401, 12.812], [3.793, 6.082, 8.302], [2.584, 8.923, 13.923], [9.204, 3.662, 9.818], [7.965, 0.695, 11.287], [3.939, 5.173, 5.19], [8.042, 10.459, 7.68], [7.034, 8.044, 7.557], [0.086, 0.824, 7.617], [4.993, 6.322, 7.259], [9.786, 8.22, 6.052], [7.77, 4.099, 6.673], [8.133, 8.594, 9.828], [9.235, 4.966, 8.892], [5.209, 0.422, 9.544], [6.305, 4.276, 6.015], [5.329, 0.082, 6.296], [9.18, 3.462, 11.424], [7.97, 1.132, 6.568], [10.423, 5.112, 7.8], [2.392, 8.108, 11.438], [6.878, 3.193, 19.345], [5.442, -0.169, 14.959], [5.513, 6.705, 23.467], [10.087, 6.724, 19.879], [4.345, 3.071, 19.795], [9.64, 3.207, 19.747], [6.926, -0.272, 19.532], [1.601, -0.223, 19.711], [8.276, 1.454, 21.705], [1.556, 8.451, 23.094], [4.142, -0.298, 21.994], [6.915, 6.719, 19.698], [9.389, 3.204, 21.994], [5.925, 5.035, 19.446], [5.554, 4.948, 21.511], [7.218, 1.274, 17.449], [4.198, 6.543, 15.989], [4.498, 4.947, 17.971], [7.955, 6.7, 23.52], [2.703, -0.298, 23.518], [3.027, 4.952, 21.706], [4.488, 1.29, 17.796], [0.262, 6.704, 23.466], [1.982, 1.355, 17.796], [5.513, 3.201, 23.469], [0.305, 8.45, 21.509], [2.703, 3.201, 23.522], [1.555, 4.951, 23.094], [7.954, -0.299, 23.518], [6.808, 8.45, 23.095], [4.528, 8.576, 17.726], [1.556, 1.449, 23.094], [4.412, 10.171, 19.885], [0.304, 4.952, 21.508], [-0.028, -0.235, 14.743], [0.4, 8.535, 19.439], [4.348, 6.742, 19.748], [3.026, 1.453, 21.705], [8.278, 8.451, 21.705], [8.275, 4.953, 21.704], [8.272, 6.853, 16.77], [1.902, 5.219, 18.166], [4.464, 3.292, 16.134], [7.368, 8.438, 17.745], [7.954, 3.203, 23.521], [5.554, 1.444, 21.512], [3.279, 6.691, 17.827], [0.303, 1.443, 21.51], [3.196, 3.105, 17.896], [9.55, 10.163, 19.828], [6.806, 1.45, 23.096], [5.864, 8.392, 19.356], [3.078, 10.105, 18.319], [0.388, 4.838, 19.458], [0.559, 1.488, 19.39], [5.506, 5.026, 16.135], [4.141, 3.203, 21.998], [5.774, 1.488, 19.379], [2.703, 6.701, 23.519], [5.554, 8.449, 21.511], [10.069, 8.779, 17.58], [9.392, -0.298, 21.992], [6.806, 4.951, 23.096], [3.026, 8.452, 21.704], [0.263, 3.204, 23.464], [4.141, 6.704, 21.995], [5.514, -0.297, 23.467], [0.262, -0.298, 23.466], [0.478, 7.619, 13.744], [8.38, 10.176, 18.123], [1.535, 6.793, 16.224], [9.392, 6.702, 21.992], [6.917, 3.725, 15.129], [4.241, 8.731, 15.329], [9.74, 5.184, 17.78], [0.65, 1.55, 15.932], [1.66, 3.164, 19.462], [7.852, 5.156, 14.06], [8.446, 3.231, 17.678], [0.75, 8.593, 15.717], [2.365, 9.626, 16.417], [5.824, 1.65, 15.772], [8.881, 8.293, 15.365], [9.829, 3.216, 15.882], [6.172, 5.83, 13.138], [1.428, 1.076, 11.82], [8.565, 7.516, 12.201], [1.891, 3.432, 16.24], [0.566, 4.944, 16.226], [9.381, 5.772, 15.29], [9.829, 1.236, 17.75], [9.121, 8.942, 13.526], [6.877, 6.513, 15.445], [2.155, 8.114, 18.694]]}, "run_times": ["melt and quench of 2 cells with the learned potential PET-MAD, 64 runs (166 atoms): 2,063 to 6,118 s each on 4 vCPUs (AMD EPYC, Intel Xeon).", "r²SCAN relaxation, 128 runs (166 atoms): 125 to 1,102 s each on 16 vCPUs (AMD EPYC, Intel Xeon).", "HSE06 single point, 4 runs (166 atoms): 423 to 1,475 s each on 16 vCPUs (AMD EPYC, Intel Xeon)."]}